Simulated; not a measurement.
{"title": "Infrared bands before and after a step. Dissociative adsorption, on bare Ge(100), with buckled dimers (p(2×2)): SiMe₃(NMe₂) dissociates at its bond to NMe₂", "sort": "dissociative adsorption", "process": "Steps of this sort occur in an inhibitor's adsorption for area-selective deposition. These molecules and this surface are one of many combinations that were calculated for comparison, and need not be a working process.", "equation": "SiMe₃(NMe₂) → SiMe₃* + NMe₂*", "notation": "A star marks what is bound to the surface. Me is methyl and NMe₂ is dimethylamido.", "surface": "bare Ge(100), with buckled dimers (p(2×2))", "molecules": ["SiMe₃(NMe₂), (dimethylamino)trimethylsilane (DMATMS)"], "series": [{"series": "on several surfaces: SiMe₃(NMe₂) dissociates at its bond to NMe₂", "what_changes": "the surface", "here": "bare Ge(100), with buckled dimers (p(2×2))"}, {"series": "on bare Ge(100), with buckled dimers (p(2×2)): a precursor of Si dissociates at its bond to NMe₂", "what_changes": "the rest of the precursor", "here": "SiMe₃(NMe₂)"}], "method": {"structures": "The slab was cut from the bulk crystal, with 7 atomic layers and an H-capped back. The lowest 2 layers and their H are held. The cell has r²SCAN+rVV10's own lattice constants. The p(2×2) buckling stands in for the real face's closely related c(4×2). A learned potential (or in a few steps a rule) proposed the step's product, and r²SCAN+rVV10 in our DFT code relaxed it and the surface before the step. Lower forms may exist. The periodic cell is 11.31 by 11.31 Å at 90°, with about 10 Å of vacuum along z. For this record each method relaxed all but the 32 held atoms again, in that same cell, by our quasi-Newton optimiser on VASP's forces, to 0.015 eV/Å unless a doubt says otherwise.", "dft": "Plane-wave PAW DFT in VASP 6.6.1, with a cutoff of 520 eV, a 2×2 mesh of k-points shifted from Γ by 0.5 and 0.5 of a step, Gaussian smearing of 0.01 eV, a dipole correction, and no spin unless a note says so. The slab's Ge has no semicore shells, but for some or all of the atoms that move. A value is r²SCAN+rVV10's unless it names another method.", "vibrations": "Each method's force constants are from central differences of its forces, at ±0.03 Å, or ±0.015 Å for an H on C, N, O, F or another H. Only the atoms whose positions are listed move: the added and the reacting groups, some other groups whose bond to H the step stretches, shortens or turns, and some of the atoms that hold them. The others are held in place, and atoms that a translation of the slab relates share their constants.", "bands": "A band gathers nearby modes with one assignment, and gives their summed intensity and their mean wavenumber, weighted by the intensities of r²SCAN+rVV10's modes. Another method's modes, and those with every moving H replaced by D, are matched by overlap, and left out where that is poor. Modes under 300 cm⁻¹ aren't given, nor the slab's own, nor most that are dark because like groups move out of phase. A band's coupling is the kinetic energy that the held neighbours would have as free masses, as a share of its own. It's stated from 4%, where the band is less sure, and the band is left out from 8%, or from 30% for a ligand's own motion. Some that are given still lie among the slab's own phonons, and would mix with them.", "assignments": "Our code makes the assignments, by each bond's share of the potential energy and the bends' kinetic energies. Shares are rough for bends, and for bonds in a ring or a bridge, so a name with a share under half is unsure too. “On” lists a group's bonded neighbours, and a dash says nothing of a bond's order. Symmetric and antisymmetric compare a bridge's bonds to like atoms, and otherwise the like bonds of the atom that is named first. A skeletal bend changes the directions of the named atom's bonds to heavy atoms. Its share is scaled down above 1100 cm⁻¹, where such motion is mostly recoil. A force constant is the Cartesian one between the bond's two atoms, along the bond, and not a valence one.", "intensities": "An intensity is the usual double-harmonic one, per mole of cells, for only the named directions of the field. The normal one is from the slope of the whole cell's dipole, so it includes the slab's screening, and is that for a field in the vacuum. That slope is found from the forces in fields of ±0.1 V/Å. The in-plane one sums both directions, from PBEsol's Born charges by perturbation theory, with no dipole correction. These are rough on so few k-points, and what their sum misses zero by is taken off the slab's own heavy atoms. ", "anharmonicity": "“With anharmonicity” is an estimate for stretches of H, which takes each bond as a Morse oscillator whose exponent is from DFT's forces at ±0.06 Å, with one exponent for all of a carbon's H. It's rough for hydrogen-bonded groups."}, "known_errors": ["Against 31 measured bands of groups on semiconductors, r²SCAN+rVV10's wavenumbers (with anharmonicity for stretches of H, and otherwise harmonic) are a median 0.6% off, or 12 cm⁻¹, with 12 too high. 30 are within 6%, and the worst is 7% off. Of 23 differences of 20 cm⁻¹ or more between like bands, 23 have the right sign, and their median error is 30%. That passed our marks, which were a median of 2.5%, nine in ten within 6%, four signs in five, and differences to 50%.", "Intensities weren't checked on surfaces. In 21 measured bands of 8 small gases, r²SCAN+rVV10's are a median 18% off, and lie between 0.7 and 1.6 times the measured ones, which are themselves unsure by 10 to 20%.", "On 10 structures, letting one more shell of atoms move moved the bands above 1200 cm⁻¹ by a median of under 0.1% (at most 0.9%), and moved or split the lower ones by a median 0.7% (at most 7.4%). The former's intensities of over 10 km/mol changed by a median of under 1% (at most 87%).", "On 10 structures, a cutoff of 800 eV with finer grids (or on a metal a finer k-mesh and semicore shells) moved the bands above 1200 cm⁻¹ by a median 0.4% (at most 0.9%), and moved or split the lower ones by a median 0.2% (at most 2.1%). The former's intensities of over 10 km/mol changed by a median 3% (at most 25%).", "Wavenumbers are unscaled, and are for this one structure at rest, with its periodic images moving in phase. Overtones, Fermi resonances, line widths, temperature, other conformers and sites, and coupling to groups that are held are all left out."], "after_the_step": {"moving_atoms": "Ge₂SiC₅H₁₅N", "modes_given": "49 of 72", "bands": [{"assignment": "antisymmetric C–H stretch of CH₃ on Si", "at": "C74 C78 C82", "modes": 6, "harmonic_per_cm": {"r²SCAN+rVV10": 3088, "rev-vdW-DF2": 2996, "PBEsol": 3028}, "range_per_cm": [3071, 3110], "by_field_per_cm": {"normal": 3083, "in_plane": 3091}, "with_anharmonicity_per_cm": 2959, "harmonic_with_D_per_cm": 2284, "normal_intensity_km_per_mol": {"r²SCAN+rVV10": 14, "rev-vdW-DF2": 12, "PBEsol": 6.3}, "in_plane_intensity_km_per_mol": {"PBEsol": 22}, "bond_Å": {"r²SCAN+rVV10": 1.094, "rev-vdW-DF2": 1.104, "PBEsol": 1.104}, "force_constant_eV_per_Å2": 30.0}, {"assignment": "antisymmetric C–H stretch of CH₃ on N", "at": "C86 C88", "modes": 2, "harmonic_per_cm": {"r²SCAN+rVV10": 3068, "rev-vdW-DF2": 2979, "PBEsol": 2987}, "range_per_cm": [3062, 3078], "with_anharmonicity_per_cm": 2938, "harmonic_with_D_per_cm": 2271, "normal_intensity_km_per_mol": {"r²SCAN+rVV10": 8.3, "rev-vdW-DF2": 7.0, "PBEsol": 7.3}, "in_plane_intensity_km_per_mol": {"PBEsol": 37}, "bond_Å": {"r²SCAN+rVV10": 1.094, "rev-vdW-DF2": 1.104, "PBEsol": 1.106}, "force_constant_eV_per_Å2": 29.1}, {"assignment": "symmetric C–H stretch of CH₃ on Si", "at": "C74 C78 C82", "modes": 3, "harmonic_per_cm": {"r²SCAN+rVV10": 2999, "rev-vdW-DF2": 2916, "PBEsol": 2935}, "range_per_cm": [2989, 3008], "with_anharmonicity_per_cm": 2871, "harmonic_with_D_per_cm": 2154, "normal_intensity_km_per_mol": {"r²SCAN+rVV10": 4.2, "rev-vdW-DF2": 5.0, "PBEsol": 3.5}, "in_plane_intensity_km_per_mol": {"PBEsol": 23}, "bond_Å": {"r²SCAN+rVV10": 1.095, "rev-vdW-DF2": 1.104, "PBEsol": 1.104}, "force_constant_eV_per_Å2": 29.8}, {"assignment": "C–H stretch of CH₃ on N", "at": "C86 C88", "modes": 2, "harmonic_per_cm": {"r²SCAN+rVV10": 2996, "rev-vdW-DF2": 2903, "PBEsol": 2923}, "range_per_cm": [2993, 3003], "with_anharmonicity_per_cm": 2867, "harmonic_with_D_per_cm": 2211, "normal_intensity_km_per_mol": {"r²SCAN+rVV10": 34, "rev-vdW-DF2": 39, "PBEsol": 30}, "in_plane_intensity_km_per_mol": {"PBEsol": 130}, "bond_Å": {"r²SCAN+rVV10": 1.098, "rev-vdW-DF2": 1.108, "PBEsol": 1.109}, "force_constant_eV_per_Å2": 28.2}, {"assignment": "symmetric C–H stretch of CH₃ on N", "at": "C86", "modes": 1, "harmonic_per_cm": {"r²SCAN+rVV10": 2927, "rev-vdW-DF2": 2832, "PBEsol": 2844}, "with_anharmonicity_per_cm": 2799, "harmonic_with_D_per_cm": 2107, "normal_intensity_km_per_mol": {"r²SCAN+rVV10": 8.6, "rev-vdW-DF2": 5.9, "PBEsol": 6.6}, "in_plane_intensity_km_per_mol": {"PBEsol": 120}, "bond_Å": {"r²SCAN+rVV10": 1.102, "rev-vdW-DF2": 1.113, "PBEsol": 1.114}, "force_constant_eV_per_Å2": 27.0}, {"assignment": "C–H stretch of CH₃ on N", "at": "C88", "modes": 1, "harmonic_per_cm": {"r²SCAN+rVV10": 2903, "rev-vdW-DF2": 2806, "PBEsol": 2807}, "with_anharmonicity_per_cm": 2772, "harmonic_with_D_per_cm": 2094, "normal_intensity_km_per_mol": {"r²SCAN+rVV10": 0.0, "rev-vdW-DF2": 0.0, "PBEsol": 0.0}, "in_plane_intensity_km_per_mol": {"PBEsol": 650}, "bond_Å": {"r²SCAN+rVV10": 1.105, "rev-vdW-DF2": 1.115, "PBEsol": 1.117}, "force_constant_eV_per_Å2": 26.3}, {"assignment": "antisymmetric deformation of CH₃ on N", "at": "C86 C88", "modes": 4, "harmonic_per_cm": {"r²SCAN+rVV10": 1469, "rev-vdW-DF2": 1424, "PBEsol": 1401}, "range_per_cm": [1451, 1494], "harmonic_with_D_per_cm": 1058, "normal_intensity_km_per_mol": {"r²SCAN+rVV10": 4.1, "rev-vdW-DF2": 3.7, "PBEsol": 5.7}, "in_plane_intensity_km_per_mol": {"PBEsol": 300}}, {"assignment": "antisymmetric deformation of CH₃ on Si", "at": "C74 C78 C82", "mixed_with": "umbrella of CH₃ on N (8%)", "modes": 6, "harmonic_per_cm": {"r²SCAN+rVV10": 1438, "rev-vdW-DF2": 1397, "PBEsol": 1370}, "range_per_cm": [1422, 1445], "harmonic_with_D_per_cm": 1040, "normal_intensity_km_per_mol": {"r²SCAN+rVV10": 4.6, "rev-vdW-DF2": 3.8, "PBEsol": 2.4}, "in_plane_intensity_km_per_mol": {"PBEsol": 49}}, {"assignment": "umbrella of CH₃ on N", "at": "C86 C88", "share_percent": 75, "modes": 2, "harmonic_per_cm": {"r²SCAN+rVV10": 1437, "rev-vdW-DF2": 1396, "PBEsol": 1368}, "range_per_cm": [1417, 1442], "normal_intensity_km_per_mol": {"r²SCAN+rVV10": 1.1, "rev-vdW-DF2": 1.8, "PBEsol": 2.5}, "in_plane_intensity_km_per_mol": {"PBEsol": 37}}, {"assignment": "rock of CH₃ on N", "at": "C86 C88", "share_percent": 67, "modes": 1, "harmonic_per_cm": {"r²SCAN+rVV10": 1251, "rev-vdW-DF2": 1211, "PBEsol": 1199}, "normal_intensity_km_per_mol": {"r²SCAN+rVV10": 1.7, "rev-vdW-DF2": 0.3, "PBEsol": 1.3}, "in_plane_intensity_km_per_mol": {"PBEsol": 18}}, {"assignment": "umbrella of CH₃ on Si", "at": "C74 C78 C82", "modes": 3, "harmonic_per_cm": {"r²SCAN+rVV10": 1250, "rev-vdW-DF2": 1221, "PBEsol": 1194}, "range_per_cm": [1246, 1269], "harmonic_with_D_per_cm": 988, "normal_intensity_km_per_mol": {"r²SCAN+rVV10": 6.5, "rev-vdW-DF2": 6.7, "PBEsol": 3.9}, "in_plane_intensity_km_per_mol": {"PBEsol": 230}}, {"assignment": "antisymmetric N–C stretch of CH₃ on N", "at": "C86 C88", "share_percent": 74, "modes": 1, "harmonic_per_cm": {"r²SCAN+rVV10": 1180, "rev-vdW-DF2": 1157, "PBEsol": 1189}, "harmonic_with_D_per_cm": 1171, "normal_intensity_km_per_mol": {"r²SCAN+rVV10": 2.3, "rev-vdW-DF2": 2.1, "PBEsol": 5.9}, "in_plane_intensity_km_per_mol": {"PBEsol": 180}, "bond_Å": {"r²SCAN+rVV10": 1.452, "rev-vdW-DF2": 1.454, "PBEsol": 1.445}, "force_constant_eV_per_Å2": 20.2}, {"assignment": "rock of CH₃ on N", "at": "C86 C88", "modes": 1, "harmonic_per_cm": {"r²SCAN+rVV10": 1145, "rev-vdW-DF2": 1107, "PBEsol": 1092}, "harmonic_with_D_per_cm": 920, "normal_intensity_km_per_mol": {"r²SCAN+rVV10": 2.0, "rev-vdW-DF2": 2.4, "PBEsol": 3.1}, "in_plane_intensity_km_per_mol": {"PBEsol": 160}}, {"assignment": "rock of CH₃ on N", "at": "C86 C88", "modes": 1, "harmonic_per_cm": {"r²SCAN+rVV10": 1105, "rev-vdW-DF2": 1070, "PBEsol": 1055}, "harmonic_with_D_per_cm": 845, "normal_intensity_km_per_mol": {"r²SCAN+rVV10": 0.0, "rev-vdW-DF2": 0.0, "PBEsol": 0.0}, "in_plane_intensity_km_per_mol": {"PBEsol": 5.5}}, {"assignment": "rock of CH₃ on N", "at": "C86 C88", "share_percent": 67, "mixed_with": "antisymmetric N–C stretch of CH₃ on N (25%)", "modes": 1, "harmonic_per_cm": {"r²SCAN+rVV10": 1066, "rev-vdW-DF2": 1036, "PBEsol": 1026}, "harmonic_with_D_per_cm": 828, "normal_intensity_km_per_mol": {"r²SCAN+rVV10": 0.5, "rev-vdW-DF2": 0.3, "PBEsol": 0.1}, "in_plane_intensity_km_per_mol": {"PBEsol": 8.5}}, {"assignment": "symmetric N–C stretch of CH₃ on N", "at": "C86 C88", "modes": 1, "harmonic_per_cm": {"r²SCAN+rVV10": 955, "rev-vdW-DF2": 929, "PBEsol": 949}, "harmonic_with_D_per_cm": 827, "normal_intensity_km_per_mol": {"r²SCAN+rVV10": 15, "rev-vdW-DF2": 13, "PBEsol": 12}, "in_plane_intensity_km_per_mol": {"PBEsol": 150}, "bond_Å": {"r²SCAN+rVV10": 1.452, "rev-vdW-DF2": 1.454, "PBEsol": 1.445}, "force_constant_eV_per_Å2": 20.2}, {"assignment": "rock of CH₃ on Si", "at": "C74 C78 C82", "modes": 3, "harmonic_per_cm": {"r²SCAN+rVV10": 848, "rev-vdW-DF2": 827, "PBEsol": 813}, "range_per_cm": [844, 863], "harmonic_with_D_per_cm": 705, "normal_intensity_km_per_mol": {"r²SCAN+rVV10": 60, "rev-vdW-DF2": 52, "PBEsol": 60}, "in_plane_intensity_km_per_mol": {"PBEsol": 450}}, {"assignment": "rock of CH₃ on Si", "at": "C74 C78 C82", "share_percent": 54, "mixed_with": "antisymmetric Si–C stretch of CH₃ on Si (36%)", "modes": 2, "harmonic_per_cm": {"r²SCAN+rVV10": 748, "rev-vdW-DF2": 729, "PBEsol": 722}, "range_per_cm": [744, 752], "normal_intensity_km_per_mol": {"r²SCAN+rVV10": 1.2, "rev-vdW-DF2": 1.3, "PBEsol": 1.1}, "in_plane_intensity_km_per_mol": {"PBEsol": 3.9}}, {"assignment": "antisymmetric Si–C stretch of CH₃ on Si", "at": "C78", "share_percent": 50, "mixed_with": "rock of CH₃ on Si (42%)", "modes": 1, "harmonic_per_cm": {"r²SCAN+rVV10": 704, "rev-vdW-DF2": 683, "PBEsol": 677}, "normal_intensity_km_per_mol": {"r²SCAN+rVV10": 0.1, "rev-vdW-DF2": 0.1, "PBEsol": 0.0}, "in_plane_intensity_km_per_mol": {"PBEsol": 16}, "bond_Å": {"r²SCAN+rVV10": 1.871, "rev-vdW-DF2": 1.884, "PBEsol": 1.876}, "force_constant_eV_per_Å2": 14.3}, {"assignment": "rock of CH₃ on Si", "at": "C74 C78 C82", "share_percent": 67, "mixed_with": "antisymmetric Si–C stretch of CH₃ on Si (28%)", "modes": 2, "harmonic_per_cm": {"r²SCAN+rVV10": 688, "rev-vdW-DF2": 672, "PBEsol": 658}, "harmonic_with_D_per_cm": 527, "normal_intensity_km_per_mol": {"r²SCAN+rVV10": 0.2, "rev-vdW-DF2": 0.3, "PBEsol": 0.1}, "in_plane_intensity_km_per_mol": {"PBEsol": 33}}, {"assignment": "symmetric Si–C stretch of CH₃ on Si", "at": "C74 C78 C82", "modes": 1, "harmonic_per_cm": {"r²SCAN+rVV10": 620, "rev-vdW-DF2": 599, "PBEsol": 607}, "harmonic_with_D_per_cm": 556, "normal_intensity_km_per_mol": {"r²SCAN+rVV10": 4.9, "rev-vdW-DF2": 4.6, "PBEsol": 4.2}, "in_plane_intensity_km_per_mol": {"PBEsol": 17}, "bond_Å": {"r²SCAN+rVV10": 1.872, "rev-vdW-DF2": 1.885, "PBEsol": 1.877}, "force_constant_eV_per_Å2": 14.2}, {"assignment": "Ge–N stretch of N on two C and Ge", "at": "N87", "share_percent": 60, "modes": 1, "harmonic_per_cm": {"r²SCAN+rVV10": 553, "rev-vdW-DF2": 526, "PBEsol": 532}, "harmonic_with_D_per_cm": 502, "normal_intensity_km_per_mol": {"r²SCAN+rVV10": 3.7, "rev-vdW-DF2": 3.1, "PBEsol": 3.6}, "in_plane_intensity_km_per_mol": {"PBEsol": 42}, "bond_Å": {"r²SCAN+rVV10": 1.872, "rev-vdW-DF2": 1.889, "PBEsol": 1.872}, "force_constant_eV_per_Å2": 13.8}, {"assignment": "skeletal bend at N on two C and Ge", "at": "N87", "share_percent": 35, "mixed_with": "Ge–N stretch of N on two C and Ge (25%); motion of the slab's own bonds (16%)", "modes": 1, "harmonic_per_cm": {"r²SCAN+rVV10": 355, "rev-vdW-DF2": 335, "PBEsol": 323}, "harmonic_with_D_per_cm": 310, "normal_intensity_km_per_mol": {"r²SCAN+rVV10": 2.0, "rev-vdW-DF2": 1.9, "PBEsol": 1.1}, "in_plane_intensity_km_per_mol": {"PBEsol": 39}}, {"assignment": "Ge–Si stretch of Si on three C and Ge", "at": "Si73", "share_percent": 67, "mixed_with": "motion of the slab's own bonds (15%)", "modes": 1, "harmonic_per_cm": {"r²SCAN+rVV10": 345, "rev-vdW-DF2": 331, "PBEsol": 330}, "harmonic_with_D_per_cm": 325, "normal_intensity_km_per_mol": {"r²SCAN+rVV10": 1.7, "rev-vdW-DF2": 1.5, "PBEsol": 1.6}, "in_plane_intensity_km_per_mol": {"PBEsol": 18}, "bond_Å": {"r²SCAN+rVV10": 2.393, "rev-vdW-DF2": 2.408, "PBEsol": 2.403}, "force_constant_eV_per_Å2": 7.9}, {"assignment": "skeletal bend at Ge on three Ge and N", "at": "Ge53", "share_percent": 29, "mixed_with": "motion of the slab's own bonds (24%); torsion of CH₃ on N (19%)", "modes": 1, "harmonic_per_cm": {"r²SCAN+rVV10": 308, "rev-vdW-DF2": 289, "PBEsol": 285}, "harmonic_with_D_per_cm": 283, "normal_intensity_km_per_mol": {"r²SCAN+rVV10": 0.0, "rev-vdW-DF2": 0.0, "PBEsol": 0.0}, "in_plane_intensity_km_per_mol": {"PBEsol": 47}}], "agreement": "rev-vdW-DF2's wavenumbers lie a mean 3.2% below r²SCAN+rVV10's, and it agrees on the order of 53 of 53 pairs of bands 20 to 200 cm⁻¹ apart. PBEsol's wavenumbers lie a mean 3.7% below r²SCAN+rVV10's, and it agrees on the order of 53 of 53 pairs of bands 20 to 200 cm⁻¹ apart.", "positions_Å": "Ge50 9.05 7.95 14.11; Ge53 10.78 6.13 14.02; Si73 8.25 8.72 16.23; C74 6.63 9.61 15.92; H75 6.22 10.00 16.85; H76 6.79 10.45 15.24; H77 5.87 8.95 15.47; C78 8.00 7.24 17.34; H79 7.67 7.55 18.33; H80 8.91 6.65 17.44; H81 7.23 6.57 16.92; C82 9.46 9.96 16.93; H83 9.10 10.32 17.90; H84 9.55 10.82 16.27; H85 10.47 9.55 17.08; C86 11.65 6.57 16.67; N87 11.06 5.58 15.78; C88 11.72 4.30 15.93; H89 11.18 7.55 16.51; H90 12.73 6.69 16.52; H91 11.48 6.28 17.72; H92 11.26 3.55 15.28; H93 11.62 3.95 16.97; H94 12.80 4.33 15.69"}, "difference_spectrum": {"about": "r²SCAN+rVV10's harmonic spectrum of the moving groups alone, after the step less before, for a field along the normal, with Gaussian lines 20 cm⁻¹ wide at half height. These are its largest peaks above 1010 cm⁻¹ that come from the bands given, each as the km/mol of one line of the same height. A band that only shifts makes a loss beside a gain, though one of the two can be too low or too weak to be listed. Gases aren't included. Nor are any groups that were held, whose intensities can change by as much or more, as an adsorbate screens or turns them.", "peaks": [{"per_cm": 3083, "gain": 14, "mostly": "antisymmetric C–H stretch of CH₃ on Si"}, {"per_cm": 2994, "gain": 34, "mostly": "C–H stretch of CH₃ on N"}, {"per_cm": 2927, "gain": 8.6, "mostly": "symmetric C–H stretch of CH₃ on N"}, {"per_cm": 1443, "gain": 5.3, "mostly": "antisymmetric deformation of CH₃ on Si"}, {"per_cm": 1248, "gain": 5.9, "mostly": "umbrella of CH₃ on Si"}, {"per_cm": 1180, "gain": 2.3, "mostly": "antisymmetric N–C stretch of CH₃ on N"}, {"per_cm": 1145, "gain": 2.0, "mostly": "rock of CH₃ on N"}]}, "notes": ["No bands were calculated before the step, where the reacting site has only bare atoms."], "run_times": ["r²SCAN+rVV10 relaxation in VASP, after a rough warm-up in PBEsol (94 atoms): 2,106 s on 32 vCPUs (AMD EPYC).", "r²SCAN+rVV10 force constants and dipole derivatives by finite differences in VASP, after a rough warm-up in PBEsol, 7 runs (94 atoms): 2,415 to 7,768 s each on 32 vCPUs (AMD EPYC).", "r²SCAN+rVV10 forces in two fields along the normal in VASP, after a rough warm-up in PBEsol (94 atoms): 1,021 s on 32 vCPUs (AMD EPYC).", "rev-vdW-DF2 relaxation in VASP, after a rough warm-up in PBEsol (94 atoms): 2,546 s on 16 vCPUs (AMD EPYC).", "rev-vdW-DF2 force constants and dipole derivatives by finite differences in VASP, after a rough warm-up in PBEsol, 4 runs (94 atoms): 5,251 to 22,510 s each on 16 vCPUs (AMD EPYC).", "rev-vdW-DF2 forces in two fields along the normal in VASP, after a rough warm-up in PBEsol (94 atoms): 1,025 s on 16 vCPUs (AMD EPYC).", "PBEsol relaxation in VASP, after a rough warm-up in PBEsol (94 atoms): 908 s on 16 vCPUs (Intel Xeon).", "PBEsol force constants and dipole derivatives by finite differences in VASP, after a rough warm-up in PBEsol, 4 runs (94 atoms): 3,564 to 6,043 s each on 16 vCPUs (AMD EPYC).", "PBEsol Born charges by perturbation theory in VASP, after a rough warm-up in PBEsol (94 atoms): 1,614 s on 16 vCPUs (AMD EPYC).", "PBEsol forces in two fields along the normal in VASP, after a rough warm-up in PBEsol (94 atoms): 549 s on 16 vCPUs (Intel Xeon)."]}